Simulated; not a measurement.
{"material": "amorphous Ga₀.₉Mg₀.₁O₁.₄₅ on 4H-SiC", "family": "amorphous insulators on GaN and silicon carbide", "design": {"channel": "4H-SiC", "host": "Ga", "guest": "Mg", "share": 0.1, "nitrogen": 0}, "what": "one periodic stack of amorphous Ga₀.₉Mg₀.₁O₁.₄₅ and 4H-SiC(0001), with two interfaces", "formula": "Ga42Mg5C120H24O80Si120", "method": "Quenched from the melt with the learned potential PET-MAD, and partly relaxed in r²SCAN with the channel's inner planes held. The barriers use this stack's line-up, HSE06 edges for the channel, and dielectric-dependent PBE0 edges for the vibrating glass. The channel is two mirrored halves, whose backs are capped with hydrogen and face each other across a gap.", "check_against_measurements": {"summary": "Barriers for holes were compared with 18 photoemission values from three groups, mostly of simple oxides on GaN. A change of insulator within one group's values was 0.63 eV off, against 1.03 eV for predicting no change, but among the metal oxides alone it was hardly better than predicting no change. Barriers for electrons failed the same check (1.6 eV off, no better than no change), and oxynitrides, the interface's own dipole and the other properties are unchecked.", "properties": {"barrier for holes": {"bar": "missed, with an error in a change of 0.63 eV, where 0.5 was allowed and predicting no change gives 1.03", "least_change_taken_as_resolved": "0.65 eV"}}, "failed": {"barrier for electrons": "an error in a change of 1.63 eV, against a bar of 0.50 and 1.60 for predicting no change"}}, "known_limit": "Against 12 measured cases on GaN and SiC, ten of this method's conduction edges were within about 0.8 eV, as often high as low. MgO's was about 3 eV too low, and that of an oxide of Al and Ti 1.5 eV too high. So a change in the barrier for electrons between insulators was no better than predicting none.", "caveats": ["By our own rule, a cell is partly crystallised if its cations' strongest Bragg peak is over half a perfect crystal's. Glassy ones have 0.15 to 0.4 of it, and some lie between.", "The hybrid's gaps of these glasses can miss those of real films by about 2 eV either way. Silica's is 9.9 eV against a measured 8.9 (Afanas'ev and Stesmans, 2000), and MgO's barriers on GaN are 2.3 eV for holes and 0.1 for electrons, against a measured 1.2 and 2.8 (Supardan and colleagues, 2019)."], "quench_ps": 14.1, "partly_crystallised": false, "strongest_bragg_peak_of_the_cations": 0.393, "barriers_ev": {"electrons": -0.766, "holes": 2.457}, "r2scan_gap_at_one_k_point_ev": 2.174, "largest_force_left_ev_angstrom": 0.075, "structure_from_learned_potential": {"lattice_angstrom": [[9.228, 5.328, 0.0], [-9.228, 5.328, 0.0], [0.0, 0.0, 45.188]], "sites_fractional": [["Si", 0.0023, 0.5042, 0.6064], ["Si", 0.1693, 0.8368, 0.6064], ["Si", 0.0021, 0.0052, 0.6067], ["Si", 0.17, 0.3382, 0.6073], ["Si", 0.335, 0.6713, 0.6066], ["Si", 0.339, 0.1711, 0.6063], ["Si", 0.5021, 0.5011, 0.6075], ["Si", 0.6689, 0.8392, 0.6069], ["Si", 0.5022, 0.0041, 0.6059], ["Si", 0.6713, 0.3378, 0.6055], ["Si", 0.8375, 0.67, 0.6076], ["Si", 0.8352, 0.1693, 0.6068], ["C", 0.1685, 0.6697, 0.5925], ["C", 0.3355, 0.0026, 0.5925], ["C", 0.1708, 0.1708, 0.5931], ["C", 0.3367, 0.505, 0.5931], ["C", 0.5014, 0.8369, 0.5926], ["C", 0.5038, 0.3366, 0.5922], ["C", 0.6697, 0.6706, 0.594], ["C", 0.8355, 0.0039, 0.5924], ["C", 0.6688, 0.1693, 0.5926], ["C", 0.8361, 0.504, 0.5923], ["C", 0.0025, 0.8371, 0.5931], ["C", 0.0013, 0.3362, 0.5931], ["Si", 0.1669, 0.667, 0.5508], ["Si", 0.3335, 0.0003, 0.5507], ["Si", 0.1673, 0.1674, 0.5512], ["Si", 0.3339, 0.5009, 0.5512], ["Si", 0.5, 0.8336, 0.5508], ["Si", 0.5005, 0.334, 0.5507], ["Si", 0.6672, 0.6673, 0.5516], ["Si", 0.8337, 0.0007, 0.5509], ["Si", 0.667, 0.1669, 0.5507], ["Si", 0.8337, 0.5008, 0.5507], ["Si", 0.0001, 0.8338, 0.5511], ["Si", 0.0001, 0.3336, 0.5511], ["C", 0.1667, 0.5, 0.5369], ["C", 0.3333, 0.8333, 0.5369], ["C", 0.1667, 1.0, 0.5369], ["C", 0.3333, 0.3333, 0.5369], ["C", 0.5, 0.6667, 0.5369], ["C", 0.5, 0.1667, 0.5369], ["C", 0.6667, 0.5, 0.5369], ["C", 0.8333, 0.8333, 0.5369], ["C", 0.6667, 1.0, 0.5369], ["C", 0.8333, 0.3333, 0.5369], ["C", 0.0, 0.6667, 0.5369], ["C", 0.0, 0.1667, 0.5369], ["Si", 0.1667, 0.5, 0.495], ["Si", 0.3333, 0.8333, 0.495], ["Si", 0.1667, 1.0, 0.495], ["Si", 0.3333, 0.3333, 0.495], ["Si", 0.5, 0.6667, 0.495], ["Si", 0.5, 0.1667, 0.495], ["Si", 0.6667, 0.5, 0.495], ["Si", 0.8333, 0.8333, 0.495], ["Si", 0.6667, 1.0, 0.495], ["Si", 0.8333, 0.3333, 0.495], ["Si", 0.0, 0.6667, 0.495], ["Si", 0.0, 0.1667, 0.495], ["C", 0.1667, 0.6667, 0.4811], ["C", 0.3333, 0.0, 0.4811], ["C", 0.1667, 0.1667, 0.4811], ["C", 0.3333, 0.5, 0.4811], ["C", 0.5, 0.8333, 0.4811], ["C", 0.5, 0.3333, 0.4811], ["C", 0.6667, 0.6667, 0.4811], ["C", 0.8333, 0.0, 0.4811], ["C", 0.6667, 0.1667, 0.4811], ["C", 0.8333, 0.5, 0.4811], ["C", 0.0, 0.8333, 0.4811], ["C", 0.0, 0.3333, 0.4811], ["Si", 0.1667, 0.6667, 0.4393], ["Si", 0.3333, 0.0, 0.4393], ["Si", 0.1667, 0.1667, 0.4393], ["Si", 0.3333, 0.5, 0.4393], ["Si", 0.5, 0.8333, 0.4393], ["Si", 0.5, 0.3333, 0.4393], ["Si", 0.6667, 0.6667, 0.4393], ["Si", 0.8333, 0.0, 0.4393], ["Si", 0.6667, 0.1667, 0.4393], ["Si", 0.8333, 0.5, 0.4393], ["Si", 0.0, 0.8333, 0.4393], ["Si", 0.0, 0.3333, 0.4393], ["C", 1.0, 0.5, 0.4255], ["C", 0.1667, 0.8333, 0.4255], ["C", 0.0, 0.0, 0.4255], ["C", 0.1667, 0.3333, 0.4255], ["C", 0.3333, 0.6667, 0.4255], ["C", 0.3333, 0.1667, 0.4255], ["C", 0.5, 0.5, 0.4255], ["C", 0.6667, 0.8333, 0.4255], ["C", 0.5, 1.0, 0.4255], ["C", 0.6667, 0.3333, 0.4255], ["C", 0.8333, 0.6667, 0.4255], ["C", 0.8333, 0.1667, 0.4255], ["Si", 1.0, 0.5, 0.3836], ["Si", 0.1667, 0.8333, 0.3836], ["Si", 0.0, 0.0, 0.3836], ["Si", 0.1667, 0.3333, 0.3836], ["Si", 0.3333, 0.6667, 0.3836], ["Si", 0.3333, 0.1667, 0.3836], ["Si", 0.5, 0.5, 0.3836], ["Si", 0.6667, 0.8333, 0.3836], ["Si", 0.5, 1.0, 0.3836], ["Si", 0.6667, 0.3333, 0.3836], ["Si", 0.8333, 0.6667, 0.3836], ["Si", 0.8333, 0.1667, 0.3836], ["C", 0.1667, 0.6667, 0.3696], ["C", 0.3333, 0.0, 0.3696], ["C", 0.1667, 0.1667, 0.3696], ["C", 0.3333, 0.5, 0.3696], ["C", 0.5, 0.8333, 0.3696], ["C", 0.5, 0.3333, 0.3696], ["C", 0.6667, 0.6667, 0.3696], ["C", 0.8333, 0.0, 0.3696], ["C", 0.6667, 0.1667, 0.3696], ["C", 0.8333, 0.5, 0.3696], ["C", 0.0, 0.8333, 0.3696], ["C", 0.0, 0.3333, 0.3696], ["H", 0.1667, 0.6667, 0.3459], ["H", 0.3333, 0.0, 0.3459], ["H", 0.1667, 0.1667, 0.3459], ["H", 0.3333, 0.5, 0.3459], ["H", 0.5, 0.8333, 0.3459], ["H", 0.5, 0.3333, 0.3459], ["H", 0.6667, 0.6667, 0.3459], ["H", 0.8333, 0.0, 0.3459], ["H", 0.6667, 0.1667, 0.3459], ["H", 0.8333, 0.5, 0.3459], ["H", 0.0, 0.8333, 0.3459], ["H", 0.0, 0.3333, 0.3459], ["Si", 0.9991, 0.5006, 0.9992], ["Si", 0.1626, 0.8345, 0.0013], ["Si", 0.9976, 0.9984, 0.9989], ["Si", 0.1655, 0.3367, 0.9999], ["Si", 0.332, 0.669, 0.0014], ["Si", 0.3309, 0.1704, 0.9992], ["Si", 0.4957, 0.4996, 0.9984], ["Si", 0.6647, 0.8359, 0.999], ["Si", 0.4959, 0.9983, 0.001], ["Si", 0.663, 0.3311, 0.9997], ["Si", 0.83, 0.6647, 0.9998], ["Si", 0.8309, 0.1659, 0.999], ["C", 0.1633, 0.6668, 0.0142], ["C", 0.3308, 0.0026, 0.0139], ["C", 0.1638, 0.1677, 0.013], ["C", 0.3318, 0.5017, 0.0142], ["C", 0.499, 0.8341, 0.0143], ["C", 0.4983, 0.3341, 0.0135], ["C", 0.6638, 0.6673, 0.0126], ["C", 0.8325, 0.0004, 0.0134], ["C", 0.6639, 0.1655, 0.0137], ["C", 0.8318, 0.4984, 0.0132], ["C", 0.9958, 0.8321, 0.0142], ["C", 0.9976, 0.3341, 0.013], ["Si", 0.1656, 0.6662, 0.0559], ["Si", 0.3331, 0.0009, 0.0558], ["Si", 0.1661, 0.1669, 0.0552], ["Si", 0.3334, 0.5002, 0.0557], ["Si", 0.5003, 0.8334, 0.0559], ["Si", 0.4996, 0.3334, 0.0553], ["Si", 0.666, 0.6669, 0.055], ["Si", 0.8334, 0.0001, 0.0552], ["Si", 0.6662, 0.1665, 0.0555], ["Si", 0.8333, 0.4997, 0.0554], ["Si", 0.9989, 0.8331, 0.0557], ["Si", 0.9995, 0.3334, 0.0553], ["C", 0.1667, 0.5, 0.0695], ["C", 0.3333, 0.8333, 0.0695], ["C", 0.1667, 1.0, 0.0695], ["C", 0.3333, 0.3333, 0.0695], ["C", 0.5, 0.6667, 0.0695], ["C", 0.5, 0.1667, 0.0695], ["C", 0.6667, 0.5, 0.0695], ["C", 0.8333, 0.8333, 0.0695], ["C", 0.6667, 1.0, 0.0695], ["C", 0.8333, 0.3333, 0.0695], ["C", 0.0, 0.6667, 0.0695], ["C", 0.0, 0.1667, 0.0695], ["Si", 0.1667, 0.5, 0.1114], ["Si", 0.3333, 0.8333, 0.1114], ["Si", 0.1667, 1.0, 0.1114], ["Si", 0.3333, 0.3333, 0.1114], ["Si", 0.5, 0.6667, 0.1114], ["Si", 0.5, 0.1667, 0.1114], ["Si", 0.6667, 0.5, 0.1114], ["Si", 0.8333, 0.8333, 0.1114], ["Si", 0.6667, 1.0, 0.1114], ["Si", 0.8333, 0.3333, 0.1114], ["Si", 0.0, 0.6667, 0.1114], ["Si", 0.0, 0.1667, 0.1114], ["C", 0.1667, 0.6667, 0.1254], ["C", 0.3333, 0.0, 0.1254], ["C", 0.1667, 0.1667, 0.1254], ["C", 0.3333, 0.5, 0.1254], ["C", 0.5, 0.8333, 0.1254], ["C", 0.5, 0.3333, 0.1254], ["C", 0.6667, 0.6667, 0.1254], ["C", 0.8333, 0.0, 0.1254], ["C", 0.6667, 0.1667, 0.1254], ["C", 0.8333, 0.5, 0.1254], ["C", 0.0, 0.8333, 0.1254], ["C", 0.0, 0.3333, 0.1254], ["Si", 0.1667, 0.6667, 0.1672], ["Si", 0.3333, 0.0, 0.1672], ["Si", 0.1667, 0.1667, 0.1672], ["Si", 0.3333, 0.5, 0.1672], ["Si", 0.5, 0.8333, 0.1672], ["Si", 0.5, 0.3333, 0.1672], ["Si", 0.6667, 0.6667, 0.1672], ["Si", 0.8333, 0.0, 0.1672], ["Si", 0.6667, 0.1667, 0.1672], ["Si", 0.8333, 0.5, 0.1672], ["Si", 0.0, 0.8333, 0.1672], ["Si", 0.0, 0.3333, 0.1672], ["C", 1.0, 0.5, 0.181], ["C", 0.1667, 0.8333, 0.181], ["C", 0.0, 0.0, 0.181], ["C", 0.1667, 0.3333, 0.181], ["C", 0.3333, 0.6667, 0.181], ["C", 0.3333, 0.1667, 0.181], ["C", 0.5, 0.5, 0.181], ["C", 0.6667, 0.8333, 0.181], ["C", 0.5, 1.0, 0.181], ["C", 0.6667, 0.3333, 0.181], ["C", 0.8333, 0.6667, 0.181], ["C", 0.8333, 0.1667, 0.181], ["Si", 1.0, 0.5, 0.2229], ["Si", 0.1667, 0.8333, 0.2229], ["Si", 0.0, 0.0, 0.2229], ["Si", 0.1667, 0.3333, 0.2229], ["Si", 0.3333, 0.6667, 0.2229], ["Si", 0.3333, 0.1667, 0.2229], ["Si", 0.5, 0.5, 0.2229], ["Si", 0.6667, 0.8333, 0.2229], ["Si", 0.5, 1.0, 0.2229], ["Si", 0.6667, 0.3333, 0.2229], ["Si", 0.8333, 0.6667, 0.2229], ["Si", 0.8333, 0.1667, 0.2229], ["C", 0.1667, 0.6667, 0.2368], ["C", 0.3333, 0.0, 0.2368], ["C", 0.1667, 0.1667, 0.2368], ["C", 0.3333, 0.5, 0.2368], ["C", 0.5, 0.8333, 0.2368], ["C", 0.5, 0.3333, 0.2368], ["C", 0.6667, 0.6667, 0.2368], ["C", 0.8333, 0.0, 0.2368], ["C", 0.6667, 0.1667, 0.2368], ["C", 0.8333, 0.5, 0.2368], ["C", 0.0, 0.8333, 0.2368], ["C", 0.0, 0.3333, 0.2368], ["H", 0.1667, 0.6667, 0.2605], ["H", 0.3333, 0.0, 0.2605], ["H", 0.1667, 0.1667, 0.2605], ["H", 0.3333, 0.5, 0.2605], ["H", 0.5, 0.8333, 0.2605], ["H", 0.5, 0.3333, 0.2605], ["H", 0.6667, 0.6667, 0.2605], ["H", 0.8333, 0.0, 0.2605], ["H", 0.6667, 0.1667, 0.2605], ["H", 0.8333, 0.5, 0.2605], ["H", 0.0, 0.8333, 0.2605], ["H", 0.0, 0.3333, 0.2605], ["Ga", 0.1952, 0.4046, 0.8754], ["O", 0.624, 0.7612, 0.8413], ["O", 0.1863, 0.6818, 0.7451], ["Ga", 0.9797, 0.1094, 0.8984], ["O", 0.0107, 0.6511, 0.6915], ["O", 0.1886, 0.9928, 0.691], ["O", 0.694, 0.1746, 0.8522], ["O", 0.5028, 0.0091, 0.6436], ["O", 0.4967, 0.8686, 0.7404], ["Ga", 0.5178, 0.8437, 0.8247], ["O", 0.2322, 0.6961, 0.9157], ["O", 0.4709, 0.0927, 0.8051], ["Ga", 0.6339, 0.13, 0.7858], ["Ga", 0.346, 0.3694, 0.766], ["Ga", 0.3164, 0.8621, 0.7301], ["Ga", 0.9353, 0.3804, 0.7916], ["O", 0.1601, 0.1482, 0.9121], ["O", 0.8524, 0.6688, 0.6439], ["O", 0.8326, 0.0488, 0.7481], ["Ga", 0.1716, 0.7362, 0.818], ["Ga", 0.2513, 0.1381, 0.7172], ["Mg", 0.4966, 0.1791, 0.9354], ["Ga", 0.8621, 0.0273, 0.6689], ["O", 0.8225, 0.5081, 0.7425], ["O", 0.6678, 0.8468, 0.9626], ["O", 0.6658, 0.3319, 0.963], ["Ga", 0.6856, 0.192, 0.6684], ["O", 0.1509, 0.8874, 0.8036], ["O", 0.1769, 0.8428, 0.6432], ["O", 0.8257, 0.6519, 0.9634], ["O", 0.141, 0.9918, 0.862], ["O", 0.9793, 0.2759, 0.8191], ["O", 0.005, 0.5186, 0.6427], ["Ga", 0.3179, 0.8518, 0.9424], ["O", 0.2704, 0.5696, 0.8555], ["O", 0.3593, 0.1712, 0.6425], ["O", 0.5009, 0.4877, 0.643], ["Mg", 0.8055, 0.7969, 0.9367], ["O", 0.4522, 0.3319, 0.9088], ["Ga", 0.175, 0.3529, 0.6817], ["O", 0.6268, 0.472, 0.8491], ["O", 0.8016, 0.9677, 0.9138], ["O", 0.9929, 0.0037, 0.6426], ["O", 0.4901, 0.989, 0.9643], ["O", 0.6025, 0.0838, 0.9149], ["O", 0.072, 0.5683, 0.7971], ["O", 0.7503, 0.6979, 0.7914], ["Ga", 0.0014, 0.2103, 0.7358], ["O", 0.3067, 0.0245, 0.745], ["Ga", 0.1458, 0.2437, 0.8141], ["Ga", 0.5066, 0.838, 0.6667], ["Ga", 0.6912, 0.6891, 0.6928], ["O", 0.9949, 0.2838, 0.8851], ["Mg", 0.0105, 0.85, 0.6693], ["O", 0.1777, 0.2172, 0.7442], ["O", 0.4513, 0.167, 0.8649], ["O", 0.3106, 0.9964, 0.9192], ["Ga", 0.4981, 0.6986, 0.7308], ["O", 0.3256, 0.3147, 0.6943], ["O", 0.8245, 0.1637, 0.9632], ["O", 0.3233, 0.6802, 0.9651], ["Ga", 0.2417, 0.5842, 0.7768], ["Ga", 0.7407, 0.8409, 0.8756], ["O", 0.6757, 0.7049, 0.7354], ["O", 0.3638, 0.5507, 0.7511], ["Ga", 0.187, 0.5266, 0.9413], ["O", 0.3453, 0.7514, 0.8035], ["O", 0.998, 0.9833, 0.9629], ["Ga", 0.6271, 0.4894, 0.8915], ["Ga", 0.3378, 0.0098, 0.6665], ["Ga", 0.0357, 0.8054, 0.8786], ["Ga", 0.0344, 0.9349, 0.8276], ["O", 0.3276, 0.1777, 0.9624], ["O", 0.1699, 0.3433, 0.6423], ["O", 0.7473, 0.3189, 0.7994], ["O", 0.4821, 0.4907, 0.9628], ["O", 0.335, 0.691, 0.6433], ["O", 0.1653, 0.8418, 0.9651], ["Ga", 0.1679, 0.6512, 0.6686], ["Ga", 0.1436, 0.9865, 0.9373], ["O", 0.1309, 0.7269, 0.8584], ["O", 0.824, 0.1615, 0.6435], ["O", 0.8063, 0.3502, 0.6942], ["O", 0.8819, 0.0238, 0.8611], ["O", 0.6429, 0.1722, 0.7451], ["Mg", 0.8073, 0.9292, 0.7837], ["Ga", 0.8689, 0.1921, 0.8518], ["O", 0.237, 0.4166, 0.7932], ["O", 0.99, 0.835, 0.9147], ["O", 0.5325, 0.3957, 0.7528], ["O", 0.5167, 0.2014, 0.6901], ["Ga", 0.6718, 0.0304, 0.7289], ["O", 0.996, 0.3731, 0.7512], ["Ga", 0.285, 0.7168, 0.8767], ["O", 0.1546, 0.507, 0.6955], ["Ga", 0.4835, 0.3477, 0.6695], ["O", 0.8505, 0.8651, 0.6885], ["O", 0.0009, 0.5034, 0.9611], ["O", 0.6746, 0.0219, 0.6883], ["Ga", 0.7046, 0.5764, 0.7584], ["O", 0.678, 0.6829, 0.8999], ["O", 0.6594, 0.9765, 0.7992], ["Ga", 0.2911, 0.1693, 0.8781], ["Ga", 0.8244, 0.4928, 0.9443], ["Mg", 0.5939, 0.2776, 0.8327], ["O", 0.002, 0.1869, 0.6949], ["O", 0.2236, 0.2727, 0.8541], ["Ga", 0.7056, 0.6444, 0.83], ["O", 0.6676, 0.5026, 0.6897], ["O", 0.7829, 0.4789, 0.9061], ["O", 0.2667, 0.455, 0.9138], ["O", 0.6855, 0.3409, 0.6422], ["Ga", 0.3061, 0.057, 0.7862], ["Ga", 0.6903, 0.015, 0.9406], ["Ga", 0.5399, 0.067, 0.877], ["O", 0.5187, 0.6996, 0.6904], ["Ga", 0.6636, 0.34, 0.7235], ["O", 0.4568, 0.8773, 0.8624], ["Ga", 0.8408, 0.512, 0.6682], ["Ga", 0.0146, 0.5334, 0.7247], ["O", 0.6648, 0.8569, 0.6428], ["Ga", 0.3346, 0.3535, 0.9384], ["O", 0.3432, 0.8488, 0.6887], ["O", 0.3022, 0.2212, 0.7962], ["O", 0.8871, 0.7721, 0.8491], ["O", 0.1748, 0.3559, 0.9636], ["O", 0.9999, 0.0454, 0.803]]}, "structure_after_r2scan": {"lattice_angstrom": [[9.228, 5.328, 0.0], [-9.228, 5.328, 0.0], [0.0, 0.0, 45.188]], "sites_fractional": [["Si", 0.0013, 0.5014, 0.6062], ["Si", 0.1681, 0.8343, 0.6061], ["Si", 0.0009, 0.0026, 0.6066], ["Si", 0.169, 0.3356, 0.6073], ["Si", 0.3338, 0.6684, 0.6065], ["Si", 0.3379, 0.1684, 0.6064], ["Si", 0.5011, 0.4983, 0.6076], ["Si", 0.6679, 0.8365, 0.6067], ["Si", 0.5013, 0.0016, 0.6059], ["Si", 0.6703, 0.3351, 0.6055], ["Si", 0.8363, 0.6672, 0.6076], ["Si", 0.8344, 0.1668, 0.6067], ["C", 0.1676, 0.6674, 0.5925], ["C", 0.3347, 0.0004, 0.5925], ["C", 0.1698, 0.1684, 0.5933], ["C", 0.3358, 0.5024, 0.5933], ["C", 0.5005, 0.8346, 0.5927], ["C", 0.5029, 0.3341, 0.5923], ["C", 0.6686, 0.6682, 0.5941], ["C", 0.8345, 0.0015, 0.5924], ["C", 0.6679, 0.167, 0.5927], ["C", 0.8351, 0.5015, 0.5924], ["C", 0.0014, 0.8347, 0.5931], ["C", 0.0006, 0.3339, 0.5931], ["Si", 0.1667, 0.6666, 0.5508], ["Si", 0.3334, 1.0, 0.5507], ["Si", 0.1673, 0.167, 0.5512], ["Si", 0.3338, 0.5005, 0.5512], ["Si", 0.4999, 0.8334, 0.5508], ["Si", 0.5003, 0.3336, 0.5508], ["Si", 0.6671, 0.6669, 0.5515], ["Si", 0.8336, 0.0003, 0.5508], ["Si", 0.6668, 0.1665, 0.5507], ["Si", 0.8335, 0.5005, 0.5507], ["Si", 1.0, 0.8334, 0.5511], ["Si", 1.0, 0.3332, 0.5511], ["C", 0.1667, 0.5, 0.5369], ["C", 0.3333, 0.8333, 0.5369], ["C", 0.1667, 1.0, 0.5369], ["C", 0.3333, 0.3333, 0.5369], ["C", 0.5, 0.6667, 0.5369], ["C", 0.5, 0.1667, 0.5369], ["C", 0.6667, 0.5, 0.5369], ["C", 0.8333, 0.8333, 0.5369], ["C", 0.6667, 1.0, 0.5369], ["C", 0.8333, 0.3333, 0.5369], ["C", 0.0, 0.6667, 0.5369], ["C", 0.0, 0.1667, 0.5369], ["Si", 0.1667, 0.5, 0.495], ["Si", 0.3333, 0.8333, 0.495], ["Si", 0.1667, 1.0, 0.495], ["Si", 0.3333, 0.3333, 0.495], ["Si", 0.5, 0.6667, 0.495], ["Si", 0.5, 0.1667, 0.495], ["Si", 0.6667, 0.5, 0.495], ["Si", 0.8333, 0.8333, 0.495], ["Si", 0.6667, 1.0, 0.495], ["Si", 0.8333, 0.3333, 0.495], ["Si", 0.0, 0.6667, 0.495], ["Si", 0.0, 0.1667, 0.495], ["C", 0.1667, 0.6667, 0.4811], ["C", 0.3333, 0.0, 0.4811], ["C", 0.1667, 0.1667, 0.4811], ["C", 0.3333, 0.5, 0.4811], ["C", 0.5, 0.8333, 0.4811], ["C", 0.5, 0.3333, 0.4811], ["C", 0.6667, 0.6667, 0.4811], ["C", 0.8333, 0.0, 0.4811], ["C", 0.6667, 0.1667, 0.4811], ["C", 0.8333, 0.5, 0.4811], ["C", 0.0, 0.8333, 0.4811], ["C", 0.0, 0.3333, 0.4811], ["Si", 0.1667, 0.6667, 0.4393], ["Si", 0.3333, 0.0, 0.4393], ["Si", 0.1667, 0.1667, 0.4393], ["Si", 0.3333, 0.5, 0.4393], ["Si", 0.5, 0.8333, 0.4393], ["Si", 0.5, 0.3333, 0.4393], ["Si", 0.6667, 0.6667, 0.4393], ["Si", 0.8333, 0.0, 0.4393], ["Si", 0.6667, 0.1667, 0.4393], ["Si", 0.8333, 0.5, 0.4393], ["Si", 0.0, 0.8333, 0.4393], ["Si", 0.0, 0.3333, 0.4393], ["C", 1.0, 0.5, 0.4255], ["C", 0.1667, 0.8333, 0.4255], ["C", 0.0, 0.0, 0.4255], ["C", 0.1667, 0.3333, 0.4255], ["C", 0.3333, 0.6667, 0.4255], ["C", 0.3333, 0.1667, 0.4255], ["C", 0.5, 0.5, 0.4255], ["C", 0.6667, 0.8333, 0.4255], ["C", 0.5, 1.0, 0.4255], ["C", 0.6667, 0.3333, 0.4255], ["C", 0.8333, 0.6667, 0.4255], ["C", 0.8333, 0.1667, 0.4255], ["Si", 1.0, 0.5, 0.3836], ["Si", 0.1667, 0.8333, 0.3836], ["Si", 0.0, 0.0, 0.3836], ["Si", 0.1667, 0.3333, 0.3836], ["Si", 0.3333, 0.6667, 0.3836], ["Si", 0.3333, 0.1667, 0.3836], ["Si", 0.5, 0.5, 0.3836], ["Si", 0.6667, 0.8333, 0.3836], ["Si", 0.5, 1.0, 0.3836], ["Si", 0.6667, 0.3333, 0.3836], ["Si", 0.8333, 0.6667, 0.3836], ["Si", 0.8333, 0.1667, 0.3836], ["C", 0.1667, 0.6667, 0.3696], ["C", 0.3333, 0.0, 0.3696], ["C", 0.1667, 0.1667, 0.3696], ["C", 0.3333, 0.5, 0.3696], ["C", 0.5, 0.8333, 0.3696], ["C", 0.5, 0.3333, 0.3696], ["C", 0.6667, 0.6667, 0.3696], ["C", 0.8333, 0.0, 0.3696], ["C", 0.6667, 0.1667, 0.3696], ["C", 0.8333, 0.5, 0.3696], ["C", 0.0, 0.8333, 0.3696], ["C", 0.0, 0.3333, 0.3696], ["H", 0.1667, 0.6667, 0.3459], ["H", 0.3333, 0.0, 0.3459], ["H", 0.1667, 0.1667, 0.3459], ["H", 0.3333, 0.5, 0.3459], ["H", 0.5, 0.8333, 0.3459], ["H", 0.5, 0.3333, 0.3459], ["H", 0.6667, 0.6667, 0.3459], ["H", 0.8333, 0.0, 0.3459], ["H", 0.6667, 0.1667, 0.3459], ["H", 0.8333, 0.5, 0.3459], ["H", 0.0, 0.8333, 0.3459], ["H", 0.0, 0.3333, 0.3459], ["Si", 0.9999, 0.4988, 0.9994], ["Si", 0.1629, 0.8325, 0.0013], ["Si", 0.9977, 0.9965, 0.9989], ["Si", 0.1657, 0.3348, 0.0], ["Si", 0.3323, 0.6673, 0.0015], ["Si", 0.3311, 0.1684, 0.9995], ["Si", 0.4961, 0.4979, 0.9985], ["Si", 0.6649, 0.8335, 0.9992], ["Si", 0.4961, 0.9965, 0.0011], ["Si", 0.663, 0.3292, 0.9998], ["Si", 0.8303, 0.6625, 0.9999], ["Si", 0.8311, 0.1641, 0.999], ["C", 0.1639, 0.6655, 0.0141], ["C", 0.3309, 0.0008, 0.0139], ["C", 0.164, 0.166, 0.013], ["C", 0.3321, 0.5002, 0.0142], ["C", 0.4992, 0.8323, 0.0143], ["C", 0.4986, 0.3326, 0.0135], ["C", 0.6642, 0.6654, 0.0126], ["C", 0.8327, 0.9987, 0.0133], ["C", 0.664, 0.1639, 0.0137], ["C", 0.832, 0.4966, 0.0132], ["C", 0.9961, 0.8303, 0.014], ["C", 0.9978, 0.3322, 0.0131], ["Si", 0.1656, 0.666, 0.0559], ["Si", 0.3331, 0.0007, 0.0557], ["Si", 0.166, 0.1665, 0.0552], ["Si", 0.3334, 0.5, 0.0557], ["Si", 0.5003, 0.8331, 0.0559], ["Si", 0.4996, 0.3331, 0.0553], ["Si", 0.666, 0.6665, 0.0551], ["Si", 0.8334, 0.9997, 0.0552], ["Si", 0.6661, 0.1661, 0.0555], ["Si", 0.8333, 0.4993, 0.0555], ["Si", 0.9989, 0.8328, 0.0557], ["Si", 0.9995, 0.3331, 0.0553], ["C", 0.1667, 0.5, 0.0695], ["C", 0.3333, 0.8333, 0.0695], ["C", 0.1667, 1.0, 0.0695], ["C", 0.3333, 0.3333, 0.0695], ["C", 0.5, 0.6667, 0.0695], ["C", 0.5, 0.1667, 0.0695], ["C", 0.6667, 0.5, 0.0695], ["C", 0.8333, 0.8333, 0.0695], ["C", 0.6667, 1.0, 0.0695], ["C", 0.8333, 0.3333, 0.0695], ["C", 0.0, 0.6667, 0.0695], ["C", 0.0, 0.1667, 0.0695], ["Si", 0.1667, 0.5, 0.1114], ["Si", 0.3333, 0.8333, 0.1114], ["Si", 0.1667, 1.0, 0.1114], ["Si", 0.3333, 0.3333, 0.1114], ["Si", 0.5, 0.6667, 0.1114], ["Si", 0.5, 0.1667, 0.1114], ["Si", 0.6667, 0.5, 0.1114], ["Si", 0.8333, 0.8333, 0.1114], ["Si", 0.6667, 1.0, 0.1114], ["Si", 0.8333, 0.3333, 0.1114], ["Si", 0.0, 0.6667, 0.1114], ["Si", 0.0, 0.1667, 0.1114], ["C", 0.1667, 0.6667, 0.1254], ["C", 0.3333, 0.0, 0.1254], ["C", 0.1667, 0.1667, 0.1254], ["C", 0.3333, 0.5, 0.1254], ["C", 0.5, 0.8333, 0.1254], ["C", 0.5, 0.3333, 0.1254], ["C", 0.6667, 0.6667, 0.1254], ["C", 0.8333, 0.0, 0.1254], ["C", 0.6667, 0.1667, 0.1254], ["C", 0.8333, 0.5, 0.1254], ["C", 0.0, 0.8333, 0.1254], ["C", 0.0, 0.3333, 0.1254], ["Si", 0.1667, 0.6667, 0.1672], ["Si", 0.3333, 0.0, 0.1672], ["Si", 0.1667, 0.1667, 0.1672], ["Si", 0.3333, 0.5, 0.1672], ["Si", 0.5, 0.8333, 0.1672], ["Si", 0.5, 0.3333, 0.1672], ["Si", 0.6667, 0.6667, 0.1672], ["Si", 0.8333, 0.0, 0.1672], ["Si", 0.6667, 0.1667, 0.1672], ["Si", 0.8333, 0.5, 0.1672], ["Si", 0.0, 0.8333, 0.1672], ["Si", 0.0, 0.3333, 0.1672], ["C", 1.0, 0.5, 0.181], ["C", 0.1667, 0.8333, 0.181], ["C", 0.0, 0.0, 0.181], ["C", 0.1667, 0.3333, 0.181], ["C", 0.3333, 0.6667, 0.181], ["C", 0.3333, 0.1667, 0.181], ["C", 0.5, 0.5, 0.181], ["C", 0.6667, 0.8333, 0.181], ["C", 0.5, 1.0, 0.181], ["C", 0.6667, 0.3333, 0.181], ["C", 0.8333, 0.6667, 0.181], ["C", 0.8333, 0.1667, 0.181], ["Si", 1.0, 0.5, 0.2229], ["Si", 0.1667, 0.8333, 0.2229], ["Si", 0.0, 0.0, 0.2229], ["Si", 0.1667, 0.3333, 0.2229], ["Si", 0.3333, 0.6667, 0.2229], ["Si", 0.3333, 0.1667, 0.2229], ["Si", 0.5, 0.5, 0.2229], ["Si", 0.6667, 0.8333, 0.2229], ["Si", 0.5, 1.0, 0.2229], ["Si", 0.6667, 0.3333, 0.2229], ["Si", 0.8333, 0.6667, 0.2229], ["Si", 0.8333, 0.1667, 0.2229], ["C", 0.1667, 0.6667, 0.2368], ["C", 0.3333, 0.0, 0.2368], ["C", 0.1667, 0.1667, 0.2368], ["C", 0.3333, 0.5, 0.2368], ["C", 0.5, 0.8333, 0.2368], ["C", 0.5, 0.3333, 0.2368], ["C", 0.6667, 0.6667, 0.2368], ["C", 0.8333, 0.0, 0.2368], ["C", 0.6667, 0.1667, 0.2368], ["C", 0.8333, 0.5, 0.2368], ["C", 0.0, 0.8333, 0.2368], ["C", 0.0, 0.3333, 0.2368], ["H", 0.1667, 0.6667, 0.2605], ["H", 0.3333, 0.0, 0.2605], ["H", 0.1667, 0.1667, 0.2605], ["H", 0.3333, 0.5, 0.2605], ["H", 0.5, 0.8333, 0.2605], ["H", 0.5, 0.3333, 0.2605], ["H", 0.6667, 0.6667, 0.2605], ["H", 0.8333, 0.0, 0.2605], ["H", 0.6667, 0.1667, 0.2605], ["H", 0.8333, 0.5, 0.2605], ["H", 0.0, 0.8333, 0.2605], ["H", 0.0, 0.3333, 0.2605], ["Ga", 0.1997, 0.3944, 0.8759], ["O", 0.6297, 0.7532, 0.8414], ["O", 0.1855, 0.6723, 0.7451], ["Ga", 0.9825, 0.0996, 0.8989], ["O", 0.0089, 0.6423, 0.6916], ["O", 0.1869, 0.9861, 0.691], ["O", 0.6979, 0.1603, 0.8523], ["O", 0.5016, 0.0051, 0.6439], ["O", 0.4956, 0.8586, 0.7403], ["Ga", 0.5205, 0.8322, 0.825], ["O", 0.2323, 0.6891, 0.9157], ["O", 0.474, 0.0839, 0.8053], ["Ga", 0.6366, 0.1194, 0.7861], ["Ga", 0.3456, 0.3592, 0.7657], ["Ga", 0.3156, 0.8526, 0.73], ["Ga", 0.9395, 0.3697, 0.7919], ["O", 0.1631, 0.1407, 0.9122], ["O", 0.8513, 0.6641, 0.644], ["O", 0.8327, 0.039, 0.7481], ["Ga", 0.175, 0.7259, 0.8184], ["Ga", 0.2551, 0.1317, 0.7171], ["Mg", 0.4983, 0.1706, 0.9363], ["Ga", 0.8576, 0.0191, 0.6683], ["O", 0.8211, 0.4967, 0.7423], ["O", 0.6679, 0.8423, 0.9627], ["O", 0.6665, 0.3283, 0.9631], ["Ga", 0.6832, 0.1846, 0.6679], ["O", 0.1555, 0.8776, 0.8038], ["O", 0.1751, 0.8393, 0.643], ["O", 0.826, 0.6479, 0.9634], ["O", 0.1491, 0.9823, 0.8621], ["O", 0.9848, 0.266, 0.8193], ["O", 0.0031, 0.5136, 0.6427], ["Ga", 0.3185, 0.8453, 0.9427], ["O", 0.2735, 0.5591, 0.8558], ["O", 0.3596, 0.1667, 0.6427], ["O", 0.5007, 0.4837, 0.6431], ["Mg", 0.8067, 0.7917, 0.9372], ["O", 0.455, 0.3252, 0.909], ["Ga", 0.1725, 0.3434, 0.6817], ["O", 0.6347, 0.4641, 0.8495], ["O", 0.8023, 0.9605, 0.9138], ["O", 0.9908, 0.9988, 0.6426], ["O", 0.4893, 0.9861, 0.9644], ["O", 0.6043, 0.0749, 0.915], ["O", 0.0746, 0.5581, 0.7975], ["O", 0.7493, 0.6858, 0.7913], ["Ga", 0.0011, 0.2001, 0.7355], ["O", 0.3075, 0.015, 0.745], ["Ga", 0.152, 0.2353, 0.8146], ["Ga", 0.5043, 0.8314, 0.6664], ["Ga", 0.6896, 0.6817, 0.6923], ["O", 0.9991, 0.2734, 0.8849], ["Mg", 0.0087, 0.8446, 0.6688], ["O", 0.1778, 0.2079, 0.7439], ["O", 0.4576, 0.1594, 0.8655], ["O", 0.3117, 0.9903, 0.9191], ["Ga", 0.4972, 0.6889, 0.7307], ["O", 0.3243, 0.3069, 0.6939], ["O", 0.8257, 0.1609, 0.9632], ["O", 0.3243, 0.6765, 0.965], ["Ga", 0.2431, 0.5742, 0.7768], ["Ga", 0.7436, 0.8327, 0.876], ["O", 0.6745, 0.6946, 0.7351], ["O", 0.3614, 0.5393, 0.7504], ["Ga", 0.1889, 0.5207, 0.9417], ["O", 0.3482, 0.7403, 0.8036], ["O", 0.9982, 0.9798, 0.9627], ["Ga", 0.6302, 0.4813, 0.8919], ["Ga", 0.3333, 0.0011, 0.6659], ["Ga", 0.0403, 0.797, 0.8789], ["Ga", 0.0405, 0.9268, 0.828], ["O", 0.3288, 0.1739, 0.9624], ["O", 0.169, 0.3399, 0.6424], ["O", 0.7518, 0.3074, 0.7998], ["O", 0.4844, 0.4888, 0.9628], ["O", 0.3332, 0.6865, 0.6434], ["O", 0.1659, 0.8382, 0.9649], ["Ga", 0.1649, 0.6416, 0.6684], ["Ga", 0.1447, 0.9804, 0.938], ["O", 0.1333, 0.7156, 0.8587], ["O", 0.8222, 0.1569, 0.6435], ["O", 0.8048, 0.3417, 0.6938], ["O", 0.8883, 0.0134, 0.8614], ["O", 0.6443, 0.1625, 0.7453], ["Mg", 0.8108, 0.9195, 0.7838], ["Ga", 0.8739, 0.1807, 0.8519], ["O", 0.2409, 0.4082, 0.7936], ["O", 0.9917, 0.8313, 0.9144], ["O", 0.532, 0.3867, 0.7525], ["O", 0.5162, 0.1965, 0.6907], ["Ga", 0.6713, 0.0201, 0.729], ["O", 0.9974, 0.3633, 0.7513], ["Ga", 0.2871, 0.7056, 0.877], ["O", 0.1514, 0.4975, 0.6954], ["Ga", 0.4834, 0.3422, 0.6691], ["O", 0.8481, 0.8584, 0.6885], ["O", 0.0022, 0.5004, 0.9613], ["O", 0.6729, 0.0152, 0.6884], ["Ga", 0.7046, 0.5665, 0.758], ["O", 0.6803, 0.6748, 0.9001], ["O", 0.6607, 0.9648, 0.7993], ["Ga", 0.2966, 0.1593, 0.8791], ["Ga", 0.8263, 0.4886, 0.9449], ["Mg", 0.6003, 0.2681, 0.8334], ["O", 0.9997, 0.1776, 0.6947], ["O", 0.2301, 0.2637, 0.8544], ["Ga", 0.7115, 0.6362, 0.8303], ["O", 0.6671, 0.4964, 0.6894], ["O", 0.7868, 0.4739, 0.9064], ["O", 0.2712, 0.45, 0.9141], ["O", 0.6835, 0.3359, 0.6424], ["Ga", 0.3094, 0.0471, 0.7863], ["Ga", 0.6935, 0.01, 0.9411], ["Ga", 0.5435, 0.0564, 0.8772], ["O", 0.518, 0.6938, 0.6904], ["Ga", 0.6624, 0.3282, 0.7233], ["O", 0.4591, 0.8662, 0.8625], ["Ga", 0.8391, 0.5053, 0.6678], ["Ga", 0.0142, 0.5242, 0.7246], ["O", 0.664, 0.8536, 0.6429], ["Ga", 0.3385, 0.349, 0.9391], ["O", 0.3405, 0.841, 0.6886], ["O", 0.3042, 0.211, 0.7957], ["O", 0.8934, 0.7627, 0.8489], ["O", 0.1755, 0.352, 0.9636], ["O", 0.0037, 0.0354, 0.8034]]}, "definitions": "The barrier for holes is the channel's valence edge less the insulator's, and that for electrons is the insulator's conduction edge less the channel's. By our own rule, the glass's valence edge passes over one filled level for every 20 anions, which in oxides usually puts it 0.2 to 0.7 eV under the highest, and with nitrogen can put it further. Its conduction edge passes over up to as many empty levels that are spread over fewer than ten atoms.", "run_times": ["r²SCAN and HSE06 on the channel's crystal (8 atoms): 8 s on 16 vCPUs (Intel Xeon).", "melt, quench and vibrations of the glass with PET-MAD, 6 runs (125 atoms): 1,055 to 1,255 s each on 4 vCPUs (Intel Xeon).", "r²SCAN relaxation of the glass in the DFT code, 6 runs (125 atoms): 165 to 654 s each on 16 vCPUs (AMD EPYC, Intel Xeon).", "levels of the glass in the DFT code, once with HSE06 and twice with dielectric-dependent PBE0, 6 runs (125 atoms): 412 to 789 s each on 16 vCPUs (AMD EPYC, Intel Xeon).", "melt and quench of the insulator on the channel with PET-MAD, 10 runs (295 atoms): 1,247 to 1,895 s each on 16 vCPUs (AMD EPYC, Intel Xeon).", "r²SCAN relaxation of the stack in the DFT code, 10 runs (391 atoms): 173 to 507 s each on 16 vCPUs (AMD EPYC, Intel Xeon)."]}